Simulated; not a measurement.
{"material": "amorphous SiO₂/largely crystalline HfO₂ with an oxide layer of 75% Tc and 25% Zr", "family": "dipole layers between amorphous silica and largely crystalline hafnia", "design": {"dopant": "Tc", "codopant": "Zr", "share": 25}, "added_cations_1e14_per_cm2": {"Tc": 5.44, "Zr": 1.81}, "method": "Learned potentials made this structure. NEP89 quenched the two films, and PET-MAD relaxed them, and then, with every mass set to 25 u, melted the middle of the stack at 5000 K, held it at 3200 K for 4.5 ps, cooled it to 1400 K in 9 ps and then to 100 K, and relaxed it. r²SCAN at 500 eV (PAW, Γ point, dipole correction) then relaxed it for up to 12 steps, towards 0.12 eV/Å. Atoms tagged 0 stayed where the potentials put them, and those tagged 2 moved as one body. The undoped stacks' and crystalline oxides' values were calculated beforehand in the DFT code, with the same PAW files. A threshold shift is the vacuum step of a blank, which is the same stack with a layer of HfO₂, less this stack's. In trials with Tc alone, no chain of bonds joined the silica to the hafnia in 8 of 11 cells. The shift of such a cell is that of two separate faces with the oxide between them, and not of a bonded gate stack.", "check_against_measurements": "This method missed its check: for six elements, differences between mean shifts were 0.32 V off, where 0.25 was allowed and predicting no change gives 0.44. That supports a large change's direction, and not its size. The other quantities are unchecked. No measured shift was compared for Tc. No measured shift was compared for Zr.", "limits": "There is no silicon channel, gate metal or fixed charge, and the layer was put at the interface by hand. The potentials have no explicit long-range electrostatics. PET-MAD's energies favour large dipoles more than r²SCAN's do, so it probably exaggerates differences between layers. The slab's free faces can set its gap. The melt's height is fixed by an assumed volume for each oxide, which the added thickness mostly repeats.", "note": "This is one small glass. Its step scatters from glass to glass by 0.6 to 1.2 V, depending on the layer, so only the mean of many is a prediction. A state's shares are as the DFT code divides it among the atoms, and another division would give other shares.", "zero_of_the_shifts": "The blank only adds HfO₂ to HfO₂, which should shift nothing, yet its vacuum step lies 0.26 ± 0.05 V from that of the stack with no layer, for an unknown cause. So the zero of these shifts is unsure by about that much, and those from the blank were mostly more negative than the measured ones. This layer's mean shift is negative from the blank and positive from the stack with no layer, so the calculation doesn't show which way it moves a threshold.", "r2SCAN": {"vacuum_step_hafnia_less_silica_eV": -1.228, "slab_gap_eV": 2.484, "highest_filled_state_shares": {"Si": 0.0, "O": 0.95, "Hf": 0.05, "Zr": 0.0, "Tc": 0.0}, "lowest_empty_state_shares": {"Si": 0.0, "O": 0.48, "Hf": 0.01, "Zr": 0.02, "Tc": 0.49}, "threshold_shift_V": -0.793, "largest_force_left_eV_per_angstrom": 0.395, "dopants": {"Tc": {"effective_coordination_number": 3.85, "oxygen_bond_angstrom": 1.712, "share_of_its_oxygens_on_Si": 0.04, "share_of_its_oxygens_on_Hf": 0.25}, "Zr": {"effective_coordination_number": 4.79, "oxygen_bond_angstrom": 2.06, "share_of_its_oxygens_on_Si": 0.27, "share_of_its_oxygens_on_Hf": 0.36}}, "Si_O_Si_bridges": 46, "oxygens_on_one_Si": 4, "O_O_bonds": 0}, "structure_from_the_learned_potentials": {"cell_angstrom": [10.5, 10.5, 32.0], "elements": "Si O O Si O O Si O O O O O O O O O O O Si Si O Si O O O O Si Si O O Si O O Si Si O Si O Si Si O O O O Si Si O O O O O O O Si Si O O O Si Si Si O O Si O O O Si O O O Si O Hf Hf O Hf O O O Hf O O Hf O O O O O O Hf Hf Hf O O O O Hf O Hf Hf O O Hf Hf O O Hf O Hf Hf O Hf O Hf O Hf O O O O O Hf O O Hf O O O Hf O O O O O O O O O O O Hf O Hf O O Zr O O O O Zr O Tc O O O O O O Tc Tc O O Tc Tc Tc O O O O O O O O O O", "tags": "110110010111001001101111011001000100010100000111100100100011011010001010111222122112212221121211222211121221122221121111221122121121211221221112111111111111111111111111111111111", "positions_angstrom": [[4.204, 10.03, 11.711], [3.421, 6.816, 9.93], [6.627, 9.704, 5.611], [9.502, 1.813, 11.912], [7.579, 6.339, 12.516], [6.718, 4.893, 7.805], [4.509, 2.993, 8.518], [5.899, 2.886, 9.341], [7.6, 8.615, 7.903], [0.228, 0.776, 12.343], [1.271, 3.029, 17.779], [6.84, 9.943, 10.192], [5.556, 5.339, 5.468], [1.045, 4.351, 6.129], [4.019, 9.927, 10.112], [8.348, 3.036, 8.468], [1.243, 9.675, 5.742], [7.243, 4.796, 10.408], [0.831, 7.136, 11.643], [0.204, 8.68, 6.519], [4.422, 8.474, 12.059], [7.064, 10.37, 11.767], [2.897, 0.269, 12.324], [0.958, 8.34, 10.516], [4.457, 6.346, 7.588], [8.043, 1.132, 12.062], [3.797, 7.089, 11.491], [7.862, 9.688, 6.688], [9.864, 2.401, 6.432], [0.621, 5.522, 11.509], [4.021, 10.445, 8.628], [7.293, 3.114, 6.02], [2.915, 6.08, 5.495], [0.779, 2.086, 9.759], [3.371, 5.82, 8.65], [4.822, 3.277, 6.939], [7.117, 3.914, 9.049], [9.273, 9.808, 9.869], [1.555, 5.878, 6.384], [6.53, 5.366, 11.757], [3.652, 4.265, 9.068], [3.831, 10.454, 5.507], [1.917, 5.953, 7.966], [3.85, 1.557, 8.717], [6.113, 4.17, 6.466], [1.75, 1.406, 12.339], [5.067, 6.069, 11.662], [9.939, 7.621, 12.404], [5.553, 0.284, 12.218], [1.891, 1.73, 6.36], [5.171, 9.845, 7.646], [1.799, 2.437, 11.008], [8.015, 0.734, 7.177], [0.844, 2.901, 6.865], [8.365, 7.664, 11.986], [9.223, 9.119, 6.01], [2.683, 10.059, 7.792], [0.941, 3.118, 8.478], [0.34, 9.523, 9.592], [7.93, 8.963, 9.479], [2.395, 0.167, 6.306], [2.358, 7.114, 12.285], [5.2, 4.958, 15.172], [8.362, 2.306, 6.998], [1.056, 0.483, 9.561], [4.749, 7.971, 5.589], [0.517, 7.113, 6.127], [4.431, 6.442, 5.973], [8.099, 7.6, 10.353], [0.293, 8.938, 8.126], [9.781, 2.187, 10.352], [5.069, 9.499, 6.047], [7.353, 0.341, 22.266], [6.339, 1.998, 22.455], [9.062, 7.456, 20.974], [3.622, 9.131, 24.713], [4.739, 7.383, 25.001], [6.104, 0.38, 26.474], [4.971, 5.52, 20.894], [3.62, 5.637, 24.713], [4.737, 0.382, 24.999], [7.679, 9.048, 12.512], [5.044, 3.933, 22.924], [7.403, 9.126, 26.102], [3.622, 2.134, 24.711], [10.221, 7.364, 22.845], [8.872, 5.629, 24.713], [6.148, 2.126, 24.515], [8.547, 0.376, 26.524], [10.234, 3.789, 22.797], [0.628, 8.576, 18.792], [2.154, 9.13, 26.106], [1.116, 5.651, 22.403], [3.298, 3.884, 26.525], [2.252, 0.198, 21.975], [2.234, 7.491, 22.4], [8.547, 3.874, 26.523], [4.737, 3.885, 24.999], [8.552, 7.378, 26.53], [7.399, 2.125, 26.1], [3.871, 0.525, 20.737], [3.266, 4.55, 13.178], [4.728, 2.369, 14.302], [2.152, 2.132, 26.101], [0.996, 9.192, 22.455], [0.856, 3.882, 26.475], [8.874, 9.126, 24.712], [3.624, 7.268, 20.896], [0.176, 10.469, 18.523], [9.991, 7.378, 25.005], [9.987, 3.877, 25.0], [0.903, 9.121, 24.522], [7.402, 5.627, 26.102], [10.402, 0.423, 22.945], [6.239, 9.158, 22.38], [3.303, 7.384, 26.532], [1.076, 2.086, 22.403], [7.484, 3.747, 22.019], [7.238, 6.636, 17.705], [4.912, 0.444, 22.885], [6.15, 9.124, 24.518], [6.11, 7.378, 26.475], [3.685, 3.885, 21.379], [8.98, 7.19, 15.497], [6.106, 3.881, 26.473], [2.151, 5.633, 26.105], [5.036, 2.234, 20.917], [0.898, 2.126, 24.517], [5.563, 0.13, 19.21], [9.146, 3.852, 20.923], [6.15, 5.628, 24.517], [7.453, 8.933, 20.368], [0.9, 5.626, 24.519], [10.429, 2.294, 20.672], [10.083, 5.608, 20.99], [3.298, 0.384, 26.524], [8.871, 2.125, 24.709], [2.316, 8.043, 19.652], [0.86, 7.377, 26.48], [0.856, 0.382, 26.475], [8.085, 1.189, 19.72], [6.327, 5.709, 22.385], [4.987, 7.258, 22.832], [9.988, 0.376, 25.0], [2.821, 0.43, 19.082], [4.637, 9.116, 21.086], [1.185, 1.493, 19.123], [5.695, 4.593, 18.415], [9.35, 1.976, 16.958], [9.725, 3.214, 12.697], [2.468, 5.456, 20.859], [0.864, 4.261, 13.094], [0.895, 7.888, 16.753], [10.491, 6.618, 15.918], [10.422, 8.982, 20.811], [2.269, 3.846, 22.806], [1.681, 1.096, 15.886], [8.543, 3.807, 18.968], [0.747, 5.941, 14.455], [0.221, 3.503, 15.145], [1.509, 2.763, 16.033], [7.249, 10.306, 19.203], [7.495, 7.444, 22.423], [1.858, 2.478, 13.519], [4.755, 3.984, 13.888], [6.273, 6.082, 18.943], [8.085, 3.016, 17.397], [2.936, 3.623, 15.75], [6.68, 2.085, 17.491], [7.766, 9.837, 17.686], [2.473, 2.348, 20.743], [9.576, 7.438, 19.031], [5.0, 7.257, 19.042], [6.16, 4.068, 12.7], [7.441, 5.962, 20.382], [10.303, 5.375, 17.024], [7.872, 4.153, 16.18]]}, "structure_after_r2SCAN": {"cell_angstrom": [10.5, 10.5, 32.0], "elements": "Si O O Si O O Si O O O O O O O O O O O Si Si O Si O O O O Si Si O O Si O O Si Si O Si O Si Si O O O O Si Si O O O O O O O Si Si O O O Si Si Si O O Si O O O Si O O O Si O Hf Hf O Hf O O O Hf O O Hf O O O O O O Hf Hf Hf O O O O Hf O Hf Hf O O Hf Hf O O Hf O Hf Hf O Hf O Hf O Hf O O O O O Hf O O Hf O O O Hf O O O O O O O O O O O Hf O Hf O O Zr O O O O Zr O Tc O O O O O O Tc Tc O O Tc Tc Tc O O O O O O O O O O", "tags": "110110010111001001101111011001000100010100000111100100100011011010001010111222122112212221121211222211121221122221121111221122121121211221221112111111111111111111111111111111111", "positions_angstrom": [[4.237, 10.03, 11.718], [3.412, 6.812, 9.932], [6.627, 9.704, 5.611], [9.554, 1.807, 11.976], [7.542, 6.327, 12.524], [6.718, 4.893, 7.805], [4.509, 2.993, 8.518], [5.903, 2.879, 9.326], [7.6, 8.615, 7.903], [0.324, 0.818, 12.352], [1.147, 2.323, 18.146], [6.841, 9.935, 10.191], [5.556, 5.339, 5.468], [1.045, 4.351, 6.129], [4.023, 9.937, 10.118], [8.348, 3.036, 8.468], [1.243, 9.675, 5.742], [7.205, 4.762, 10.438], [0.816, 7.097, 11.701], [0.204, 8.68, 6.519], [4.438, 8.463, 12.042], [7.09, 10.357, 11.765], [2.957, 0.283, 12.363], [0.923, 8.274, 10.524], [4.457, 6.346, 7.588], [8.11, 1.086, 12.052], [3.79, 7.083, 11.494], [7.862, 9.688, 6.688], [9.864, 2.401, 6.432], [0.627, 5.465, 11.739], [4.021, 10.445, 8.628], [7.293, 3.114, 6.02], [2.915, 6.08, 5.495], [0.81, 2.076, 9.756], [3.371, 5.82, 8.65], [4.822, 3.277, 6.939], [7.117, 3.914, 9.049], [9.259, 9.763, 9.891], [1.555, 5.878, 6.384], [6.491, 5.337, 11.789], [3.652, 4.265, 9.068], [3.831, 10.454, 5.507], [1.917, 5.953, 7.966], [3.85, 1.557, 8.717], [6.113, 4.17, 6.466], [1.848, 1.457, 12.284], [5.022, 6.021, 11.677], [9.905, 7.6, 12.41], [5.589, 0.276, 12.224], [1.891, 1.73, 6.36], [5.171, 9.845, 7.646], [1.956, 2.337, 10.883], [8.015, 0.734, 7.177], [0.844, 2.901, 6.865], [8.336, 7.637, 11.983], [9.223, 9.119, 6.01], [2.683, 10.059, 7.792], [0.941, 3.118, 8.478], [0.322, 9.482, 9.605], [7.914, 8.939, 9.484], [2.395, 0.167, 6.306], [2.359, 7.122, 12.297], [5.455, 4.778, 15.485], [8.362, 2.306, 6.998], [0.982, 0.462, 9.532], [4.749, 7.971, 5.589], [0.517, 7.113, 6.127], [4.431, 6.442, 5.973], [8.065, 7.57, 10.352], [0.293, 8.938, 8.126], [9.862, 2.302, 10.453], [5.069, 9.499, 6.047], [6.315, -0.575, 22.53], [5.269, 1.061, 22.743], [8.042, 6.537, 21.269], [2.581, 8.198, 25.004], [3.698, 6.45, 25.293], [5.064, -0.553, 26.766], [3.971, 4.568, 21.186], [2.58, 4.704, 25.005], [3.696, -0.551, 25.291], [7.673, 9.026, 12.514], [3.979, 2.985, 23.21], [6.362, 8.192, 26.394], [2.581, 1.201, 25.003], [9.192, 6.434, 23.142], [7.832, 4.696, 25.005], [5.108, 1.193, 24.807], [7.506, -0.557, 26.816], [9.158, 2.852, 23.086], [-0.38, 7.826, 19.216], [1.113, 8.197, 26.398], [0.097, 4.744, 22.701], [2.257, 2.951, 26.817], [1.228, -0.724, 22.244], [1.218, 6.554, 22.745], [7.506, 2.941, 26.815], [3.696, 2.952, 25.291], [7.511, 6.445, 26.822], [6.358, 1.192, 26.392], [2.804, -0.413, 20.931], [3.374, 4.723, 13.711], [4.673, 2.364, 14.434], [1.111, 1.199, 26.393], [-0.005, 8.272, 22.758], [-0.185, 2.95, 26.767], [7.833, 8.192, 25.004], [2.624, 6.353, 21.243], [-0.89, 9.697, 18.974], [8.95, 6.444, 25.296], [8.946, 2.944, 25.292], [-0.138, 8.188, 24.814], [6.361, 4.694, 26.394], [9.382, -0.495, 23.231], [5.208, 8.254, 22.674], [2.262, 6.452, 26.824], [0.017, 1.148, 22.65], [6.43, 2.81, 22.332], [6.276, 5.605, 18.053], [3.887, -0.498, 23.19], [5.109, 8.191, 24.81], [5.069, 6.445, 26.767], [2.64, 2.948, 21.653], [8.323, 6.962, 15.451], [5.065, 2.948, 26.765], [1.11, 4.7, 26.397], [3.977, 1.277, 21.192], [-0.142, 1.193, 24.809], [4.55, -0.79, 19.409], [8.105, 2.969, 21.257], [5.109, 4.695, 24.809], [6.405, 8.004, 20.661], [-0.141, 4.693, 24.811], [9.413, 1.48, 20.892], [9.077, 4.697, 21.288], [2.257, -0.549, 26.816], [7.83, 1.192, 25.001], [1.292, 7.257, 20.098], [-0.181, 6.444, 26.772], [-0.185, -0.551, 26.767], [7.041, 0.242, 19.992], [5.302, 4.767, 22.686], [3.935, 6.327, 23.11], [8.947, -0.556, 25.292], [1.761, -0.435, 19.279], [3.631, 8.214, 21.361], [0.192, 0.764, 19.274], [4.681, 3.569, 18.766], [9.255, 1.416, 17.554], [9.681, 3.137, 12.909], [1.458, 4.561, 21.164], [0.748, 4.227, 13.361], [0.029, 7.455, 17.128], [9.744, 6.314, 16.051], [9.334, 8.107, 21.178], [1.207, 2.907, 23.067], [1.878, 0.896, 15.857], [7.578, 2.964, 19.194], [0.285, 5.838, 14.69], [0.518, 3.333, 15.496], [1.673, 2.449, 16.451], [6.231, 9.351, 19.467], [6.448, 6.507, 22.71], [1.944, 2.611, 13.392], [4.869, 3.995, 14.135], [5.265, 5.066, 19.262], [7.69, 2.164, 17.603], [3.118, 3.316, 16.429], [6.46, 1.031, 17.403], [6.8, 8.832, 17.988], [1.422, 1.419, 21.0], [8.62, 6.588, 19.347], [4.011, 6.268, 19.352], [6.153, 4.085, 12.808], [6.457, 4.965, 20.703], [9.379, 4.969, 16.969], [7.547, 3.225, 16.322]]}, "run_times": ["melt and quench of 2 cells with the learned potential PET-MAD, 64 runs (177 atoms): 2,389 to 5,946 s each on 4 vCPUs (AMD EPYC, Intel Xeon).", "r²SCAN relaxation, 128 runs (177 atoms): 175 to 1,146 s each on 16 vCPUs (AMD EPYC, Intel Xeon).", "HSE06 single point, 2 runs (177 atoms): 829 to 1,433 s each on 16 vCPUs (AMD EPYC, Intel Xeon)."]}